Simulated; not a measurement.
{"formula": "TiS2", "space_group": "P-3m1", "property": "quasiparticle band gap", "method": {"name": "G₀W₀ from HSE06, without phonons or spin–orbit coupling", "program": "dft", "known_error": "In our tests on six crystals whose gaps in r²SCAN are too narrow to start from, G₀W₀ from HSE06 without spin–orbit coupling was 0.1 to 0.5 eV wider than the measured gap."}, "notes": ["The DFT code gives the quasiparticle levels, and our own scripts extrapolate them in plane waves and k-points and interpolate them onto a denser mesh of k-points."], "values": {"band_gap_eV": 0.77, "gap_type": "indirect", "valence_top_at": "Γ", "conduction_bottom_at": "L", "least_direct_gap_eV": 1.31, "least_direct_gap_at": "Γ", "numerical_error_eV": 0.07, "quasiparticle_weight_at_valence_top": 0.75, "quasiparticle_weight_at_conduction_bottom": 0.73, "gap_between_the_same_states_in_HSE06_eV": 0.61, "gap_between_the_same_states_with_bare_exchange_eV": 7.3}, "measured": ["The measured band gap is 0.3 ± 0.1 eV, an indirect gap, at an unstated temperature, by angle-resolved photoemission, on a nearly stoichiometric sample, taken here to be of the form with space group P-3m1 (Barry et al., Journal of Physics C: Solid State Physics, 1983).", "Another published value of the band gap is 0.58 eV, an indirect gap, from Γ to L, at 10 K, by angle-resolved photoemission, on a single crystal, taken here to be of the form with space group P-3m1 (Cui et al., arXiv:1008.1146, 2010).", "A measured gap includes the effects of vibrations and of spin–orbit coupling, which usually narrow it, and an optical one is lower again by the exciton's binding. Where the gap is indirect, a value that isn't said to be direct or indirect may be the lowest direct gap.", "Measured: band gap 0.3 eV (CdI2 type, single crystal).", "Measured: optical gap 0.7 eV (C6, 298 K, Ti1+xS2, x near 0)."], "structure": {"cell": {"a": 3.411, "c": 5.74}, "sites": [["Ti", "1a", 0, 0, 0], ["S", "2d", "1/3", "2/3", 0.2448]], "relaxed_in": "r²SCAN+rVV10", "starting_structure": "a measured one from the Crystallography Open Database"}, "ground_state": {"method": "r²SCAN+rVV10", "program": "dft", "energy_above_hull_meV_per_atom": 0, "band_gap_eV": 0.13, "magnetic_order": "none"}, "notes_on_the_results": {"notes": ["On 240 k-points, with the screening and the empty bands cut off at 100 eV, G₀W₀'s gap is an unconverged 0.78 eV. Extrapolating the mesh, from 144 and 240 points, changes that by +0.04 eV. Extrapolating the basis, by runs with harder PAW files and cutoffs of up to 600 eV on a coarser mesh, changes it by −0.05 eV. An edge lies between the mesh's points, where the correction is interpolated. The numerical error is about ±0.07 eV, mostly from the basis."]}, "run_times": {"this_property": ["G₀W₀@HSE06 quasiparticle energies with their ground state, 3 runs (3 atoms, 143 bands, 100 eV screening cutoff): from 12 s (9 k-points) to 5.0 min (240 k-points) on 4 vCPUs (AMD EPYC), summing to 7.7 min.", "G₀W₀@HSE06 quasiparticle energies with their ground state, 3 runs (3 atoms, 9 k-points): from 58 s (1,063 bands, 400 eV screening cutoff) to 4.4 min (1,942 bands, 600 eV screening cutoff) on 16 vCPUs (AMD EPYC), summing to 6.4 min.", "r²SCAN+rVV10 single point with band energies (3 atoms, 450 k-points, bands at 44 k-points): 6 s on 4 vCPUs (AMD EPYC).", "Together these used 2.2 vCPU-hours."]}}